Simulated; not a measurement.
{"formula": "ZrTi3Zn4", "space_group": "P4/mmm", "property": "orbital make-up of the electronic states", "method": {"name": "r²SCAN, with Löwdin's projections of the states", "program": "our DFT code", "known_error": "In our tests on 61 crystals, our DFT code and VASP agreed within 0.05 eV on a centre and 1 point on a share nine times in ten, but another choice of orbitals often changes a share by 10 to 60% of itself, and typically moves a centre by 0.1 eV, or by 0.3 for an early metal's d and 0.7 for a metal's p."}, "notes": ["Our DFT code projects the states on free atoms' orbitals, made orthogonal by Löwdin's method, and our own script averages over energy, so counts and shares are approximate.", "A shell's centre is the mean energy of the middle 80% of its filled states, over all its element's atoms, and its marks are the means around their 10% and 90% points. Its count includes its share of the bonds, so a formally empty shell has one too.", "In our tests against measurement (in arXiv:1505.05245 and arXiv:2007.11150), r²SCAN put the d states of Zn and Cd 1.6 to 3.2 eV too high.", "Energies are from the Fermi level, and states are counted down to −17 eV. A shell may have gaps between its marks, so its centre is a mean and needn't be a level. Weight in a distant band can pull a mark far out, and the centre too.", "Densities of states are of both spins, and are converged to about 5%, except beside narrow peaks and in dips. Those at the Fermi level are averaged over about 0.1 eV, so beside a steep edge they take in its tail.", "The rest of the states lies in shells that aren't named, such as most elements' outer s, or in no orbital, as between the atoms. Most metals' empty p shells aren't projected on, so their neighbours' counts and shares take in part of that weight."], "caution": "The crystal's structure or ground state is in some doubt; see the notes after the results.", "values": {"filled_shells": {"Zr 4d": {"electrons_per_atom": 3.7, "centre_eV": -1.84, "lower_mark_eV": -5.2, "upper_mark_eV": -0.4}, "Ti 3d": {"electrons_per_atom": 3.2, "centre_eV": -1.38, "lower_mark_eV": -4.4, "upper_mark_eV": -0.3}, "Zn 3d": {"electrons_per_atom": 9.9, "centre_eV": -7.33, "lower_mark_eV": -7.5, "upper_mark_eV": -7.1}}, "states_at_the_fermi_level_per_eV_per_atom": 0.22, "mean_states_per_eV_per_atom_in_ranges_from_the_fermi_level": {"−1.5 to 0 eV": 0.81, "−0.3 to 0 eV": 0.63, "0 to 0.3 eV": 0.33, "0 to 1.5 eV": 0.92}, "shares_at_the_fermi_level_percent": {"Ti 3d": 66, "Zr 4d": 19, "Zn 3d": 1, "the rest": 14}, "states_at_the_fermi_level_per_eV_per_atom_of_its_element": {"Zr 4d": 0.33, "Ti 3d": 0.38, "Zn 3d": 0.006}}, "structure": {"cell": {"a": 4.492, "c": 6.373}, "sites": [["Zr", "1a", 0, 0, 0], ["Ti", "1b", 0, 0, 0.5], ["Ti", "1c", 0.5, 0.5, 0], ["Ti", "1d", 0.5, 0.5, 0.5], ["Zn", "4i", 0, 0.5, 0.2649]], "relaxed_in": "r²SCAN", "starting_structure": "a calculated one from the Alexandria database"}, "ground_state": {"method": "r²SCAN", "program": "our DFT code", "energy_above_hull_meV_per_atom": 38, "magnetic_order": "antiferromagnetic"}, "notes_on_the_results": {"notes": ["Within 1.5 eV of the Fermi level the density of states, per eV and atom and averaged over about 0.1 eV, is highest (1.30) at −0.80 eV. It stays above half of that from −1.03 to −0.18 eV. Within 1.5 eV of the Fermi level it is lowest (0.18) at +0.05 eV.", "The remaining notes are on the crystal's structure and ground state.", "DFT often gives a metal weak moments that the real one lacks, so this one's may not be real."]}, "run_times": {"this_property": ["Our DFT code, r²SCAN single point with density of states (16 atoms, 6×6×6 k-mesh, 11×11×11 k-mesh for the density of states, spin-polarised): 49 s on 16 vCPUs (AMD EPYC)."]}}